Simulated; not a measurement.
{"formula": "MgMoO4", "space_group": "C2/m", "property": "point defect", "of": {"defect": "Nb on Mo's site", "site": ["Mo", "4i", 0.2697, 0, 0.905]}, "method": {"name": "DD-RSH-CAM supercell at one k-point, with the atoms held where r²SCAN left them after a search in PBEsol, and corrected for its size", "program": "VASP 6.6.1, with our DFT code for the band gap and the permittivities, and pydefect 0.10.1 for the correction", "known_error": "Four deep acceptors' levels were 0.4 to 1.2 eV deeper than measured."}, "notes": ["Where Nb has a partly filled d or f shell, its levels are less sure, since its structures and spins are r²SCAN's, and a hybrid too can misplace such a shell.", "Only the nearest neighbours are listed, so longer bonds may be left out.", "The remaining notes are on the crystal's structure and ground state.", "In a wide-gap oxide of Ti, V, Nb, Ta, Mo or W, the gap in r²SCAN is typically 0 to 15% below the measured edge of absorption, by our tests."], "caution": "Some of these results are doubtful; see the notes after them.", "values": {"host_band_gap_eV": 7.19, "stable_charges": null, "transition_levels": [{"charges": "+2/0", "above_valence_band_eV": null, "below_conduction_band_eV": null}, {"charges": "0/-1", "above_valence_band_eV": 2.93, "below_conduction_band_eV": 4.26}]}, "structure": {"cell": {"a": 10.289, "b": 9.276, "c": 7.042, "beta": 107.12}, "sites": [["Mg", "4g", 0, 0.1793, 0], ["Mg", "4i", 0.201, 0, 0.3579], ["Mo", "4h", 0, 0.2496, 0.5], ["Mo", "4i", 0.2697, 0, 0.905], ["O", "4i", 0.1407, 0, 0.0392], ["O", "4i", 0.1995, 0, 0.6453], ["O", "8j", 0.0417, 0.1527, 0.3037], ["O", "8j", 0.1343, 0.3441, 0.0282], ["O", "8j", 0.1419, 0.3555, 0.6084]], "relaxed_in": "r²SCAN", "starting_structure": "a measured one from the Crystallography Open Database"}, "ground_state": {"method": "r²SCAN", "program": "our DFT code", "energy_above_hull_meV_per_atom": 0, "magnetic_order": "none"}, "notes_on_the_results": {"notes": ["Charges from +3 to −1 were calculated, in a supercell of 96 atoms whose images lie 10.6 Å apart. There, at one mean-value k-point, away from Γ, VASP relaxed 16 defect structures with PBEsol, and then, with r²SCAN, the best at each charge that the defect held. A relaxation stops, often at its first step in the second functional, once it is predicted to gain under 4 meV more in the first or 8 meV in the second, and that gain is counted. One that runs out of steps may have up to 50 meV left. The size correction (after Kumagai and Oba) uses a static permittivity of 6.8 to 7.3 by axis. Of two sites it is on the one that is lowest at a charge of −1, by 0.05 eV in PBEsol. Its other charges were started only there, and on another site its levels may differ.", "VASP then ran DD-RSH-CAM on five of the defect's structures and on the perfect cell, with the atoms held. Those are the states that were stable in r²SCAN or might become so, and the hybrid hasn't tested any other charge. The valence-band top is the perfect cell's highest level, moved by r²SCAN's step from its k-point to the true top, and the gap of 7.2 eV is DD-RSH-CAM's by our DFT code. DD-RSH-CAM's share of exact exchange falls from 100% at short range to 32% at long range, which is the inverse of the crystal's electronic permittivity, and is half way between at 0.3 Å. Where a band edge is made of d levels whose shell isn't full, DD-RSH-CAM's gap can be far too wide: by 1 to 3 eV in the monoxides from MnO to NiO (Liu et al., 2020, J. Phys.: Condens. Matter 32, 015502). In our tests it is 0.7 eV too wide in TiO₂, whose shell is empty, and in LiCoO₂, whose cobalt has no moment, it is 6.5 eV where HSE06 gives 4.2.", "The study in r²SCAN has these doubts. The closed shell at a charge of +1 came out unstable beside a stable open one, from whose structure it wasn't started. So a lower form or spin of it may have been missed, and its energy and levels aren't settled. By this method a hole also traps itself in the perfect crystal, by 0.75 eV, so no more than the rest of its depth binds it to the defect. The hybrid ran only on its structures, so a level beside a charge of +1 isn't settled here either.", "As the Fermi level rises through the gap, the defect's charge seems to go from +2 to 0, then −1. (+2/0) isn't settled, and came out 2.66 eV above the valence-band top and 4.53 eV below the conduction-band bottom. It takes more than one electron at once, but there the charge +1 lies 0.10 eV higher, so near that a negative U isn't shown. (0/−1) lies 2.93 eV above the valence-band top and 4.26 eV below the conduction-band bottom.", "Counting from the valence-band top, the study from r²SCAN's energies, in HSE06's gap of 5.2 eV, has (+2/0) unsettled at 0.97 eV; (0/−1) at 2.02 eV. That puts (0/−1) 3.17 eV below HSE06's conduction-band bottom. That study's energy at a charge of 0 isn't plain r²SCAN's, whose self-interaction tends to spread a carrier. The trapped hole's energy is taken from its orbital, as calculated in the same structure without that carrier. Not all of that study's levels are settled.", "At a charge of −1, it has 4 O at 1.82 to 1.95 Å, where Mo had 4 O at 1.74 to 1.84 Å. At a charge of 0, with one unpaired electron and 72% of the atoms' spin on two O, it has 4 O at 1.83 to 1.92 Å, where Mo had 4 O at 1.74 to 1.84 Å. At a charge of +2, with one unpaired electron and 92% of the atoms' spin on two O, it has 4 O at 1.79 to 2.16 Å, where Mo had 4 O at 1.74 to 1.84 Å (of which 1 O is now 2.20 Å away), and lies 1.3 Å off the site, and one O atom has moved 2.0 Å off its site.", "At a charge of 0, DD-RSH-CAM leaves a force of 3.0 eV/Å, net of any in the perfect cell, on an atom, so that state might gain up to some tenths of an eV by relaxing. With self-interaction taken out, the study in r²SCAN traps a hole 2.02 eV from the valence-band top, at a charge of 0. Methods can differ by half an eV or more on such a carrier, even on one structure."]}, "run_times": {"this_property": ["Our DFT code, r²SCAN DFPT permittivity and Born charges with their ground state (24 atoms, 36 k-points, further k-points of its own for the field's response): 14 s on 16 vCPUs (AMD EPYC).", "Our DFT code, RPA@r²SCAN dielectric matrix at one q-point with its ground state (24 atoms, 2 k-points, 1,340 empty bands, 150 eV screening cutoff): 32 s on 16 vCPUs (AMD EPYC).", "Our DFT code, DD-RSH-CAM single point (24 atoms, 18 k-points): 49 s on 16 vCPUs (AMD EPYC).", "Our DFT code, DD-RSH-CAM's screened stand-in single point with band energies (24 atoms, 18 k-points, bands at 5 k-points): 88 s on 16 vCPUs (AMD EPYC).", "Our DFT code, r²SCAN single point (24 atoms, 36 k-points): 21 s on 4 vCPUs (Intel Xeon Platinum 8259CL).", "Our DFT code, HSE06 single point with band energies (24 atoms, 18 k-points, bands at 5 k-points): 87 s on 16 vCPUs (AMD EPYC).", "Our DFT code, r²SCAN single point with band energies (24 atoms, 75 k-points, bands at 4 k-points): 7 s on 16 vCPUs (AMD EPYC).", "Our DFT code, r²SCAN DFPT Γ-point phonons, permittivity and Born charges with their ground state (24 atoms, 36 k-points, further k-points of its own for the field's response): 3.5 min on 4 vCPUs (Intel Xeon Platinum 8375C).", "pydefect, finite-size charge corrections, 29 runs: 2 to 6 s each on 4 vCPUs, summing to 86 s.", "Its runs, timed or not, include those on the perfect crystal, and the semilocal search for the defect's structures."]}}